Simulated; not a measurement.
{"formula": "CuMgV2O7", "space_group": "P2/c", "property": "band gap", "method": {"name": "HSE06, without phonons or spin–orbit coupling", "program": "dft", "known_error": "In our tests on nine magnetic oxides of copper, HSE06's gap was always wider than the measured one, by 1.4 eV on average."}, "notes": ["Excitations within a partly filled d shell can absorb light far below this gap.", "Coordinates of k are in the reciprocal axes of the conventional cell.", "The remaining notes are on the crystal's structure and ground state.", "r²SCAN can choose the wrong magnetic order, or give one to a crystal that really has none."], "caution": "The crystal's structure or ground state is in some doubt; see the notes after the results.", "values": {"band_gap_eV": 3.49, "gap_type": "indirect, but nearly direct", "valence_top_at": "zone-boundary point k = (0.5, 0, −0.5)", "conduction_bottom_at": "zone-boundary point k = (0, 0, 0.5)", "least_direct_gap_eV": 3.52, "least_direct_gap_at": "zone-boundary point k = (0.5, 0, −0.5)", "sizes_of_the_largest_moments_within_atomic_spheres_μB": {"Cu": 0.75}}, "structure": {"cell": {"a": 9.71, "b": 8.307, "c": 10.171, "beta": 96.5}, "sites": [["Cu", "2e", 0, 0.0616, 0.25], ["Cu", "4g", 0.2967, 0.4291, 0.9087], ["Mg", "2e", 0, 0.428, 0.25], ["Mg", "4g", 0.3522, 0.0672, 0.9199], ["V", "4g", -0.0116, 0.2216, 0.5451], ["V", "4g", 0.3299, 0.2851, 0.2098], ["V", "4g", 0.3318, 0.2408, 0.6235], ["O", "2f", 0.5, 0.3586, 0.25], ["O", "4g", -0.0437, 0.4004, 0.6066], ["O", "4g", 0.0258, 0.2318, 0.1264], ["O", "4g", 0.1036, 0.0755, 0.8841], ["O", "4g", 0.1613, 0.1686, 0.5928], ["O", "4g", 0.2222, 0.4253, 0.2692], ["O", "4g", 0.3066, 0.256, 0.0395], ["O", "4g", 0.3169, 0.1111, 0.2847], ["O", "4g", 0.3549, 0.2647, 0.7931], ["O", "4g", 0.3443, 0.4113, 0.5398], ["O", "4g", 0.4295, 0.0925, 0.5683]], "relaxed_in": "r²SCAN", "starting_structure": "a calculated one from the Materials Project"}, "ground_state": {"method": "r²SCAN", "program": "dft", "energy_above_hull_meV_per_atom": 11, "band_gap_eV": 1.42, "magnetic_order": "antiferromagnetic"}, "notes_on_the_results": {"notes": ["The remaining notes are on the crystal's structure and ground state.", "The crystal's relaxation moved far from the starting structure."]}, "run_times": {"this_property": ["HSE06 single point with band energies (66 atoms, 6 k-points, bands at 7 k-points, spin-polarised): 5.0 min on 32 vCPUs (AMD EPYC)."]}}